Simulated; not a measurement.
{"formula": "Hf2FeCu", "space_group": "Fm-3m", "property": "magnetic ordering temperature, exchange couplings and magnons", "method": {"name": "r²SCAN linear response, with a classical Monte Carlo", "program": "The DFT code and UppASD 6.0.2"}, "notes": ["The spins are turned slightly, with all the electrons free to relax, and the energy is mapped on E = −Σ J e·e over pairs of unit vectors, so a positive J favours parallel spins.", "The response is on a k-mesh of 1,331 points, with 52 empty bands and a smearing of 0.1 eV.", "The Curie–Weiss temperature is much rougher than an ordering temperature, and can have the wrong sign where couplings compete.", "A coupling's neighbours are the number of such pairs that an atom of its first site has, on average.", "The values leave out spin–orbit coupling.", "The remaining notes are on the crystal's structure and ground state.", "r²SCAN puts the magnetic metals Cr, Fe and Co too low in energy beside many of their compounds, so one that has been made can seem unstable, most of all where that element is among its competing phases.", "r²SCAN can give a metal moments that are too large, or that the real one lacks, and can choose the wrong order."], "caution": "Some of these results are doubtful; see the notes after them.", "values": {"curie_temperature_K": 441, "mean_field_temperature_K": 522, "curie_weiss_temperature_K": 522, "model_keeps_the_order": true, "magnon_bandwidth_meV": 263, "mean_spins_within_spheres_μB": {"Fe": 1.47}, "chief_couplings": [{"pair": "Fe–Fe", "distance_Å": 4.51, "neighbours": 12, "J_meV": 6.8}, {"pair": "Fe–Fe", "distance_Å": 6.38, "neighbours": 6, "J_meV": 9.4}, {"pair": "Fe–Fe", "distance_Å": 7.82, "neighbours": 24, "J_meV": 0.16}, {"pair": "Fe–Fe", "distance_Å": 10.09, "neighbours": 24, "J_meV": -0.37}]}, "structure": {"cell": {"a": 6.382}, "sites": [["Hf", "8c", 0.25, 0.25, 0.25], ["Fe", "4a", 0, 0, 0], ["Cu", "4b", 0.5, 0.5, 0.5]], "relaxed_in": "r²SCAN", "starting_structure": "a calculated one from the Alexandria database"}, "ground_state": {"method": "r²SCAN", "program": "dft", "energy_above_hull_meV_per_atom": 80, "magnetic_order": "ferrimagnetic"}, "notes_on_the_results": {"notes": ["In this calculation it is a metal. The moment on Hf (0.28 μB) counts as induced, and not as a spin.", "All of one atom's couplings add up to: Fe +135 meV. The model fades them out between 7 and 14 Å, and each sum is of the faded ones, though the chief couplings are given whole.", "In the model this order is stable against every small turn, so no spiral, canting or other order lies lower.", "The magnons are from linear spin-wave theory without anisotropy, and the stiffness D of ħω = Dq² is 3780 meV Å². That is an exchange stiffness A of 7.1 pJ/m. The stiffness is for the crystal's own net moment, which is 0.21 times the sum of the model's spins. With the two so far apart, neither stiffness is given as a value. The higher magnons would be broadened by the electrons' spin flips."]}, "run_times": {"this_property": ["r²SCAN single point (4 atoms, 6×6×6 k-mesh, spin-polarised, light settings): 6 s on 4 vCPUs (Intel Xeon).", "r²SCAN single point with exchange couplings (4 atoms, 11×11×11 k-mesh, spin-polarised): 6.7 min on 4 vCPUs (Intel Xeon).", "UppASD, classical Heisenberg Monte Carlo temperature scan with the model's ground state and spin waves (1 spin and 88 couplings per cell, supercells of some thousands of spins): 29 s on 16 vCPUs (AMD EPYC).", "Together these used 35 vCPU-minutes."]}}